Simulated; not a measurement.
{"formula": "VWMo", "space_group": "Amm2", "property": "relaxed structure and formation energy", "method": {"name": "r²SCAN", "program": "dft", "known_error": "On alloys and other crystals with few anions or none in our tests, it missed measured formation enthalpies by 0.05 eV per atom and volumes by 1.5% on average. Its competing phases and elements may have used any of our builds. Put on one zero, their energies agreed within 0.13 meV per atom in nine of ten, but about one magnetic run in fifty ended in another state."}, "notes": ["A learned potential took the relaxation's first steps, and DFT finished it. No distortion of lower symmetry was looked for, except any that an order of spins or orbitals brings, so the crystal may be unstable against one.", "The values with spin–orbit coupling rest on a further run, with no atom moved. All the others leave it out.", "The hull is built from a list of measured and predicted phases of these elements, in the same method. Most of those were relaxed by a learned potential and then loosely by DFT, which in a few left the potential's cell as it was.", "In our tests the cohesive energies of 22 transition metals missed by 0.4 eV per atom on average, and a compound carries its elements' errors in proportion.", "The states at the Fermi level are averaged over about 0.1 eV.", "A label such as V1 counts that element's sites, in the structure's order.", "The formation energy is relative to bcc V, bcc W and bcc Mo."], "values": {"formation_energy_eV_per_atom": -0.106, "energy_above_hull_meV_per_atom": 10, "cohesive_energy_eV_per_atom": 6.2, "band_gap_eV": 0.0, "states_at_fermi_level_per_eV_per_atom": 0.42, "unenhanced_sommerfeld_coefficient_mJ_per_K2_per_mol_of_atoms": 0.98, "density_g_per_cm3": 12.29, "volume_Å3_per_atom": 14.9, "magnetic_order": "none", "formation_energy_with_spin_orbit_eV_per_atom": -0.097, "band_gap_with_spin_orbit_eV": 0.0, "states_at_fermi_level_with_spin_orbit_per_eV_per_atom": 0.42, "dimensions_of_bonding": 3, "is_polar": true, "nearest_neighbours_Å": {"V–Mo": 2.67, "W–Mo": 2.67, "V–V": 2.68}, "neighbours": {"V1": "5 Mo (2 at 2.67, 2 at 2.70 and 1 at 3.12 Å), 2 V at 2.68 Å and 7 W (2 at 2.70, 1 at 3.06 and 4 at 3.10 Å)", "V2": "2 V at 2.68 Å, 5 W (4 at 2.68 and 1 at 3.10 Å) and 7 Mo (2 at 2.68, 1 at 3.09 and 4 at 3.10 Å)", "W1": "7 Mo (2 at 2.67, 4 at 3.10 and 1 at 3.11 Å), 5 V (2 at 2.68, 2 at 2.70 and 1 at 3.06 Å) and 2 W at 2.70 Å", "W2": "5 Mo (2 at 2.67, 2 at 2.69 and 1 at 3.11 Å), 7 V (2 at 2.68 and 5 at 3.10 Å) and 2 W at 2.70 Å", "Mo1": "7 V (2 at 2.67, 4 at 3.10 and 1 at 3.12 Å), 5 W (2 at 2.67, 2 at 2.69 and 1 at 3.11 Å) and 2 Mo at 2.70 Å", "Mo2": "7 W (2 at 2.67, 4 at 3.10 and 1 at 3.11 Å), 5 V (2 at 2.68, 2 at 2.70 and 1 at 3.09 Å) and 2 Mo at 2.70 Å"}, "lowest_mixture_of_other_formulas": [{"formula": "V2Mo3", "space_group": "R-3m", "share_of_atoms": 0.556, "formation_energy_eV_per_atom": -0.137, "structure_is_from": "Alexandria"}, {"formula": "VW3", "space_group": "Fm-3m", "share_of_atoms": 0.444, "formation_energy_eV_per_atom": -0.092, "structure_is_from": "the Materials Project"}], "energy_above_that_mixture_meV_per_atom": 10}, "structure": {"cell": {"a": 4.399, "b": 4.373, "c": 9.293}, "sites": [["V", "2a", 0, 0, 0], ["V", "2b", 0.5, 0, 0.1646], ["W", "2a", 0, 0, 0.3297], ["W", "2b", 0.5, 0, 0.4978], ["Mo", "2a", 0, 0, 0.6642], ["Mo", "2b", 0.5, 0, 0.8323]], "relaxed_in": "r²SCAN", "before_relaxation": {"source": "a calculated one from the Alexandria database", "space_group": "Amm2", "cell": {"a": 4.424, "b": 4.402, "c": 9.332}, "sites": [["V", "2a", 0, 0, 0], ["V", "2b", 0.5, 0, 0.1643], ["W", "2a", 0, 0, 0.3296], ["W", "2b", 0.5, 0, 0.4978], ["Mo", "2a", 0, 0, 0.664], ["Mo", "2b", 0.5, 0, 0.8322]]}}, "notes_on_the_results": {"notes": ["Another structure of this formula, one from OQMD in space group I4mm, lies 10 meV per atom below the crystal. That structure has a formation energy of −0.117 eV per atom and 14.8 Å³ per atom, and is listed with 3 atoms in its primitive cell. On its own mesh of k-points, that structure's gap is zero in r²SCAN.", "No lower state came from starting with parallel or opposed spins."]}, "run_times": {"relaxation_and_ground_state": ["The learned potential PET-OMat, first guess at the structure, which DFT may not use (6 atoms): 6 s on 4 vCPUs (Intel Xeon).", "r²SCAN single point, 10 runs: from 11 s (6 atoms, 384 k-points, light settings) to 44 s (12 atoms, 180 k-points, spin-polarised, light settings) on 4 vCPUs (Intel Xeon), summing to 4.0 min.", "r²SCAN single point, 2 runs (12 atoms, 192 k-points, spin-polarised, light settings): 15 to 25 s each on 16 vCPUs (Intel Xeon).", "r²SCAN relaxation (6 atoms, 400 k-points, 6 steps): 26 s on 4 vCPUs (Intel Xeon).", "r²SCAN relaxation (6 atoms, 972 k-points, 4 steps): 21 s on 16 vCPUs (Intel Xeon).", "r²SCAN single point with band energies (6 atoms, 640 k-points, bands at 375 k-points): 21 s on 16 vCPUs (Intel Xeon).", "r²SCAN single point with density of states (6 atoms, 300 k-points, 2,400-point k-mesh for the density of states): 27 s on 4 vCPUs (Intel Xeon).", "r²SCAN+SOC single point with density of states (6 atoms, 300 k-points, 2,400-point k-mesh for the density of states): 40 s on 16 vCPUs (Intel Xeon).", "Together these used 53 vCPU-minutes."]}}